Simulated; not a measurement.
{"formula": "VNi6Al", "space_group": "P4/mmm", "property": "orbital make-up of the electronic states", "method": {"name": "r²SCAN, with Löwdin's projections of the states", "program": "our DFT code", "known_error": "In our tests on 61 crystals, our DFT code and VASP agreed within 0.05 eV on a centre and 1 point on a share nine times in ten, but another choice of orbitals often changes a share by 10 to 60% of itself, and typically moves a centre by 0.1 eV, or by 0.3 for an early metal's d and 0.7 for a metal's p."}, "notes": ["Our DFT code projects the states on free atoms' orbitals, made orthogonal by Löwdin's method, and our own script averages over energy, so counts and shares are approximate.", "A shell's centre is the mean energy of the middle 80% of its filled states, over all its element's atoms, and its marks are the means around their 10% and 90% points. Its count includes its share of the bonds, so a formally empty shell has one too.", "Energies are from the Fermi level, and states are counted down to −12 eV, or −17 for V 3d and Al 3p. A shell may have gaps between its marks, so its centre is a mean and needn't be a level. Weight in a distant band can pull a mark far out, and the centre too.", "Densities of states are of both spins, and are converged to about 5%, except beside narrow peaks and in dips. Those at the Fermi level are averaged over about 0.1 eV, so beside a steep edge they take in its tail.", "The rest of the states lies in shells that aren't named, such as most elements' outer s, or in no orbital, as between the atoms. Most metals' empty p shells aren't projected on, so their neighbours' counts and shares take in part of that weight."], "values": {"filled_shells": {"V 3d": {"electrons_per_atom": 3.9, "centre_eV": -2.98, "lower_mark_eV": -4.9, "upper_mark_eV": -1.1}, "Ni 3d": {"electrons_per_atom": 8.9, "centre_eV": -2.28, "lower_mark_eV": -4.1, "upper_mark_eV": -0.8}, "Al 3p": {"electrons_per_atom": 2.5, "centre_eV": -4.44, "lower_mark_eV": -7.4, "upper_mark_eV": -1.8}}, "states_at_the_fermi_level_per_eV_per_atom": 0.15, "mean_states_per_eV_per_atom_in_ranges_from_the_fermi_level": {"−1.5 to 0 eV": 1.48, "−0.3 to 0 eV": 0.47, "0 to 0.3 eV": 0.34, "0 to 1.5 eV": 0.84}, "shares_at_the_fermi_level_percent": {"Ni 3d": 64, "V 3d": 15, "Al 3p": 12, "the rest": 9}, "states_at_the_fermi_level_per_eV_per_atom_of_its_element": {"V 3d": 0.17, "Ni 3d": 0.13, "Al 3p": 0.15}}, "structure": {"cell": {"a": 3.522, "c": 7.014}, "sites": [["V", "1a", 0, 0, 0], ["Ni", "1c", 0.5, 0.5, 0], ["Ni", "1d", 0.5, 0.5, 0.5], ["Ni", "4i", 0, 0.5, 0.2445], ["Al", "1b", 0, 0, 0.5]], "relaxed_in": "r²SCAN", "starting_structure": "a calculated one, made by putting other elements into a structure from the Materials Project or the Crystallography Open Database and relaxing it with the learned potential PET-OMat"}, "ground_state": {"method": "r²SCAN", "program": "our DFT code", "energy_above_hull_meV_per_atom": 0, "magnetic_order": "none"}, "notes_on_the_results": {"notes": ["Within 1.5 eV of the Fermi level the density of states, per eV and atom and averaged over about 0.1 eV, is highest (2.96) at −1.35 eV. Within 1.5 eV of the Fermi level it is lowest (0.15) at the Fermi level."]}, "run_times": {"this_property": ["Our DFT code, r²SCAN single point with density of states (8 atoms, 500 k-points, 3,610-point k-mesh for the density of states): 15 s on 16 vCPUs (AMD EPYC)."]}}